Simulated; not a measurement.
{"step": "AlCl* → Al* + Cl*", "face": "CoAl(110)", "about": "Part of a network of reactions for the thermal atomic layer deposition of CoAl on itself. The slab was cut from the crystal at rev-vdW-DF2's lattice (a = 2.839 Å), and is 6.2 Å thick, with its lowest 50% of atoms held and Al and Co outermost. It's the face that NiAl and RhAl have lowest in rev-vdW-DF2, and its surface energy is 5% above that of CoAl's own lowest, (210), at the middle of the film's range of chemical potentials. In rev-vdW-DF2's tests of this slab with Cl, CO and an adatom, a finer k-mesh than the energies' moved an energy of adsorption by up to 0.02 eV (0.8%), a wider cell (where the site was the same) by 0.006 eV (0.3%), and more held layers by 0.04 eV (1.9%), where the percentages are of those energies' mean size. The clean slab has no moment in rev-vdW-DF2, but r²SCAN+rVV10 has a magnetic state that is 41 meV an atom lower, which isn't used.", "method": "Plane-wave PAW DFT in our DFT code. rev-vdW-DF2 made the structures and vibrations, from starts that learned potentials proposed, and r²SCAN+rVV10, optB88-vdW and RPBE are single points on those structures. optB88-vdW is close kin to rev-vdW-DF2, so their agreement shows little, and RPBE has no dispersion, so it binds large fragments too weakly. A star marks what is adsorbed. Each fragment is alone in its cell on a clean face, where a film that grows is crowded and rough. Energies are electronic, with no zero-point energy unless they say so. The slab is Al32Co32, with its lowest 32 atoms held, in a cell of 0.91 nm² by 22.5 Å, with a dipole correction. Its k-mesh is 2×2 shifted for structures and 3×3 shifted for energies, which are extrapolated from a Gaussian smearing of 0.2 eV. Each energy had a search for lower electronic states. rev-vdW-DF2's also tested for a magnet, and the other methods have spin only where it found one. Wavenumbers are with the slab held still, so by the reduced mass the stretch of a bond to one of its atoms is too low, by up to about half where that atom is much the lighter. Reactants and products are each at their lowest found, and apart, from runs that aren't among those timed here. Free molecules and solids were relaxed in rev-vdW-DF2 too, in cells and meshes of their own, and each method has one cutoff for them and the slab. Atoms count as bonded within 1.22 times the sum of their covalent radii plus 0.1 Å, and hollows of different stacking aren't told apart.", "search": "The learned potential PET-MAD began 18 scans and 40 guesses with the bonds half made, and refined the lowest, which it also tried at 24 other places. Another learned potential climbed from 32 copies of the lowest tops. DFT tried 2 of the lowest paths, and a lower one may exist. Moves between sites and conformers are taken to be faster than the step. One calculator jumped between all these structures, which is the likely cause of any warning on its trajectory's energy.", "known_errors": ["Against 15 barriers of small molecules on Ru, Rh, Ir and NiAl, derived from measurements (three are those of functionals that match molecular beams, one of them RPBE), the mean absolute error was 0.41 eV (46% of the mean size) in rev-vdW-DF2, 0.50 (55%) in r²SCAN+rVV10, 0.35 (39%) in optB88-vdW and 0.16 (18%) in RPBE. On average rev-vdW-DF2 put the 7 from the gas 0.56 eV (77%) too low, the 5 splittings on the surface 0.29 eV (31%) too low and the 3 recombinations 0.28 eV (22%) too high. In rev-vdW-DF2, 29 differences between them of over 0.2 eV (0.87 on average) were 58% off, and 86% had the right sign. So rev-vdW-DF2 missed our pass mark (0.2 eV and 25%, with differences under 50% off and 85% right in sign). RPBE met it. Trends between faces are barely tested. No measured case had a halogen, a precursor or a large ligand, or was on Mo or a silicide.", "In all 26 whole reactions that were checked against tabulated enthalpies (of metal halides, carbonyls and RuO₄), all four methods put the way from the gaseous precursor to the film too far uphill, by a mean 1.6 to 1.9 eV a molecule (47% to 57% of the mean size). Their spread doesn't show this error, and how it's shared among the steps is unknown.", "A random 162 steps were searched again on PET-MAD alone, about three times as hard and from another seed. In rev-vdW-DF2 its top was over 0.1 eV lower (about 14% of a typical barrier) in 24, and that much higher in 11. Only 10 of the lower ones were converged saddles that lead to the products, and those were at most 0.5 eV lower.", "As a test of the program alone, VASP made r²SCAN+rVV10 single points on the same structures for 1099 steps of smaller fragments without spin. Its barriers differed from our DFT code's by a mean 0.004 eV (0.6% of their mean size), and by at most 0.03."], "outcome": "The top is a saddle that was converged on DFT's forces, with a negative curvature along its mode. DFT relaxations from its two sides gave the structures before and after it. Those could stop at 0.05 eV/Å, so either may be a shelf and no true minimum.", "top_above_the_reactants_eV": {"rev-vdW-DF2": 0.98, "r²SCAN+rVV10": 1.08, "optB88-vdW": 1.0, "RPBE": 1.28, "range": "0.30 eV, 28% of their mean size (0.10 eV without RPBE)"}, "top_above_the_free_molecule_eV": {"rev-vdW-DF2": -2.02, "r²SCAN+rVV10": -2.45, "optB88-vdW": -1.92, "RPBE": -1.36, "range": "1.09 eV, 56% of their mean size (0.53 eV without RPBE)", "signs": "agree"}, "reaction_energy_eV": {"rev-vdW-DF2": 0.5, "r²SCAN+rVV10": 0.5, "optB88-vdW": 0.57, "RPBE": 0.92, "range": "0.42 eV, 67% of their mean size (0.07 eV without RPBE)", "signs": "agree"}, "rates": {"about": "By transition-state theory, at kT/h over the highest in free energy of the top and the two sides, with no tunnelling, diffusion or count of equivalent paths. Where two fragments meet, a constant is per site, and is to be multiplied by both coverages. The adsorbate's atoms vibrate harmonically on a rigid slab, with imaginary modes and those under 50 cm⁻¹ raised to that, which understates the entropy of what is loosely bound.", "°C": [200, 300, 400], "forward": {"rev-vdW-DF2_zero_point_change_to_the_top_eV": -0.02, "rev-vdW-DF2_prefactor_over_the_top_at_300_°C_per_s": "1.9e+12", "log10_rate_constant_per_s": {"rev-vdW-DF2": [2.1, 3.9, 5.1], "r²SCAN+rVV10": [0.9, 2.9, 4.3], "optB88-vdW": [1.8, 3.7, 5.0], "RPBE": [-1.2, 1.2, 2.8], "range": [3.3, 2.7, 2.3], "range_without_RPBE": [1.2, 1.0, 0.8]}}, "backward": {"rev-vdW-DF2_zero_point_change_to_the_top_eV": -0.02, "rev-vdW-DF2_prefactor_over_the_top_at_300_°C_per_s": "9.0e+12", "log10_rate_constant_per_s": {"rev-vdW-DF2": [8.1, 9.0, 9.6], "r²SCAN+rVV10": [6.9, 8.0, 8.8], "optB88-vdW": [8.6, 9.4, 9.9], "RPBE": [9.2, 9.9, 10.4], "range": [2.3, 1.9, 1.6], "range_without_RPBE": [1.7, 1.4, 1.1]}}, "from_the_gas": {"about": "Of an ideal gas that is trapped at every collision, and then either leaves or takes this step, on 15 sites a nm².", "collisions_per_site_and_s_at_10_Pa": [10000.0, 9300.0, 8600.0], "log10_chance_per_collision": {"rev-vdW-DF2": [0.0, 0.0, 0.0], "r²SCAN+rVV10": [0.0, 0.0, 0.0], "optB88-vdW": [0.0, 0.0, 0.0], "RPBE": [0.0, 0.0, 0.0], "range": [0.0, 0.0, 0.0], "range_without_RPBE": [0.0, 0.0, 0.0]}}}, "in_rev-vdW-DF2": {"apart": {"AlCl*": "Al to 2 Al and 2 Co", "Al*": "Al to 2 Al and 2 Co", "Cl*": "Cl to 1 Al and 2 Co"}, "along_the_path": {"before": {"eV_against_the_top_on_the_structures_mesh": -0.98, "parting_Al1–Cl2_Å": 2.1, "bonded": "Al to 2 Al and 2 Co"}, "top": {"eV_against_the_top_on_the_structures_mesh": 0.0, "parting_Al1–Cl2_Å": 2.6, "bonded": "Al to 2 Al and 2 Co; Cl to 1 Al"}, "after": {"eV_against_the_top_on_the_structures_mesh": -0.44, "parting_Al1–Cl2_Å": 3.58, "bonded": "Al to 2 Al and 2 Co; Cl to 1 Al and 2 Co"}}, "at_the_top": {"bonds_to_the_slab_Å": {"Al1–Co(s)": [2.32, 2.35], "Al1–Al(s)": [2.61, 2.88], "Cl2–Al(s)": [2.46]}, "own_bonds_Å": {"Al1–Cl2": 2.6}, "bader_charge_e": 0.29, "bader_charges_e": {"Al1": 1.07, "Cl2": -0.78}, "work_function_eV": {"clean": 5.0, "with_it": 4.75}, "d_band_centre_of_the_bonded_atoms_when_clean_eV": -0.72, "largest_move_of_a_slab_atom_Å": 0.19, "wavenumbers_cm-1": "116i 54 151 174 213 290", "structure_Å": "Al1 0.00 0.00 1.69; Cl2 2.22 -1.29 2.15; Al(s) -1.91 1.27 -0.05; Al(s) 1.44 -1.13 -0.17; Co(s) 0.59 1.25 -0.17; Co(s) -1.04 -1.07 -0.12"}}, "notes": ["No barrier was sought between the gas and its adsorbed state."], "run_times": ["a search for a fragment's poses with the learned potential PET-MAD (66 atoms): 216 s on 16 vCPUs (AMD EPYC).", "a search for a step's saddles with the learned potential PET-MAD (66 atoms): 516 s on 16 vCPUs (AMD EPYC).", "rev-vdW-DF2 search for a saddle and its ends in our DFT code, with the learned potential PET-MAD choosing the steps (66 atoms): 541 s on 16 vCPUs (Intel Xeon).", "rev-vdW-DF2 relaxation of a slab in our DFT code (64 atoms): 17 s on 16 vCPUs (AMD EPYC).", "rev-vdW-DF2 single point on a slab in our DFT code, with a search for lower electronic states, 3 runs (64 to 66 atoms): 11 to 419 s each on 16 vCPUs (AMD EPYC).", "r²SCAN+rVV10 single point on a slab in our DFT code, with a search for lower electronic states, 2 runs (64 to 66 atoms): 62 to 108 s each on 16 vCPUs (AMD EPYC).", "optB88-vdW single point on a slab in our DFT code, with a search for lower electronic states, 2 runs (64 to 66 atoms): 23 to 47 s each on 16 vCPUs (AMD EPYC).", "RPBE single point on a slab in our DFT code, with a search for lower electronic states, 2 runs (64 to 66 atoms): 15 to 37 s each on 16 vCPUs (AMD EPYC).", "searches for saddles and their ends with a learned potential, and not DFT (66 atoms): 15 s on one shared H100.", "rev-vdW-DF2 force constants of an adsorbate by finite differences in our DFT code (66 atoms): 122 s on 16 vCPUs (AMD EPYC)."]}